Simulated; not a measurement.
{"material": "amorphous ZrO₂", "defect": "As in place of O", "method": "These results are calculated by density functional theory, in the hybrid HSE06 unless a key names another functional. The film is modelled by 6 periodic cells, with no surface, which were chosen from 12 for a low energy and a wide gap. First the learned potential PET-MAD-S 1.6 quenched them from the melt at about 70 K/ps, with springs to keep hot anions from pairing. r²SCAN then aged each by keeping whichever of over 100 local disturbances lowered it, and r²SCAN+rVV10 relaxed it to zero stress. Plain r²SCAN then relaxed its atoms once more. Each site is a random O atom of a cell. The film only relaxes about the defect, and isn't melted or annealed with it, so an impurity that was there during growth may be bonded otherwise. Our plane-wave PAW DFT code relaxed each charge at fixed volume and spin, first in r²SCAN (500 eV) from distorted starts and from the neighbouring charges' structures, and then in HSE06 (450 eV) from the best of those, at Γ. Spin–orbit coupling and zero-point motion are left out. Charged cells have Kumagai and Oba's correction, and vertical levels that of Gake et al., both in our own code, with the film's dielectric constants from perturbation theory in r²SCAN, at Γ in one to three of its cells.", "known_error": "In our tests, mostly on vacancies, H and main-group guests in oxides and nitrides, a site's thermodynamic level in HSE06 moved by 0.05 eV in VASP at the same structures (root mean square), by 0.2 in a cell four times as large, and by 0.2 with 60% more starts, which moved a mean of six sites by 0.1. Most hardly moved, and a few by 1 eV or more. Those starts moved HSE06's vertical levels by 0.4 eV, and formation energies in both HSE06 and r²SCAN by 0.2, apart from two sites in Si₃N₄. Where we compared them, HSE06's gaps of such cells lay from about 1.5 eV under measured ones (SiO₂ and AlN) to about 1 over (Nb₂O₅), so whether a level near an edge is in a real film's gap isn't settled.", "check_against_measurements": "In HSE06, eleven vertical levels in amorphous oxides were 0.9 eV from measured absorption, photoemission and detrapping energies (root mean square), which misses our bar of 0.6, though an absorption also has the attraction that these leave out. The error in a change was 1.2 eV, against 2.1 for predicting none. HSE06's thermodynamic levels in two silicate glasses failed against redox potentials in melts: under 80% of pairs were in order, and changes were worse than predicting none. A melt compensates each charge and these cells don't, and the errors follow the defect's charge, by about 1 eV for each unit.", "definitions": "A level is the Fermi level at which two relaxed charges are equal in energy, whatever barrier lies between them. A vertical level keeps the atoms of its first charge, and has no attraction between electron and hole. Each method's edges are its own highest filled and lowest empty levels of the same cell with nothing added. They can be tail states, and they and the film's own traps can lie on the miscoordinated atoms that a fast quench leaves. U is the level at which a charge gains an electron less that at which it loses one. It is given only at sites where every carrier is on or beside the defect, so its mean needn't be the difference of the mean levels. A carrier counts as spread if under about half of it lies in a sphere of 15 atoms' volume. So small a cell can't hold a shallow, hydrogen-like state. A state with no unpaired electron is spin-restricted. Each method has its own state of each charge, which is the lowest that it found, except that one with a spread carrier has to be 0.7 eV lower to count, and one with a carrier trapped elsewhere 0.5 eV. Charges that weren't tried can be lower, as the film itself can trap further carriers. A bond is any contact within 0.45 Å of the covalent radii's sum that no third atom bridges at over 80°. Formation energies have the Fermi level at the method's own valence edge, and exchange atoms with black As and O₂ molecules. They leave out what the glass itself gained, where undoing the defect shows a gain. An atom's spin or share is that in its Voronoi cell.", "charges_tried": ["+1", "0", "−1"], "site": "1 of 6", "place_angstrom": [9.89, 2.33, 8.91], "bonds_of_the_O_that_was_there_in_r2scan": "Zr at 2.19, Zr at 2.20, Zr at 2.21, Zr at 2.28 Å", "the_host_cells_atoms_by_number_of_bonds_in_r2scan": {"O": {"2": 1, "3": 48, "4": 23}, "Zr": {"5": 1, "6": 12, "7": 23}}, "structure_before_relaxing_made_from_the_r2scan_host": {"lattice_angstrom": [[10.781, -0.243, 0.271], [-0.239, 11.402, 0.036], [0.272, 0.034, 10.858]], "positions_angstrom": {"O1": [11.08, 0.84, 10.55], "O2": [0.97, 1.37, 7.25], "O3": [10.12, 6.13, 8.56], "O4": [5.57, 4.63, 1.1], "O5": [1.54, 9.35, 1.35], "O6": [9.0, 8.12, 9.72], "O7": [5.75, 11.24, 7.45], "O8": [2.54, 5.81, 5.42], "O9": [9.94, 6.13, 0.72], "O10": [10.01, 3.56, 1.99], "O11": [0.52, 10.02, 9.43], "O12": [8.1, 4.27, 5.64], "O13": [11.04, 8.69, 3.85], "O14": [5.45, 4.95, 3.89], "O15": [10.36, 9.97, 7.36], "O16": [4.99, 7.62, 0.93], "O17": [-0.52, 7.84, 6.15], "O18": [5.62, 1.86, 1.36], "O19": [8.41, 4.07, 10.84], "O20": [6.07, 11.73, 3.92], "O21": [2.15, 5.17, 8.2], "O22": [10.06, 2.67, 4.63], "O23": [7.68, 6.67, 6.72], "O24": [0.89, 3.88, 10.21], "O25": [4.41, 1.62, 6.08], "O26": [2.54, 5.73, 0.32], "O27": [3.29, 10.88, 4.7], "O28": [9.12, -0.2, 4.6], "O29": [1.23, 0.35, 2.14], "O30": [2.76, -0.11, 10.47], "O31": [3.28, 3.02, 0.6], "O32": [5.83, 7.79, 3.59], "O33": [5.27, 1.02, 9.83], "O34": [-0.43, 5.56, 4.37], "O35": [0.93, 6.89, 2.11], "O36": [8.14, 5.87, 2.97], "O37": [4.39, 6.22, 8.71], "O38": [1.71, 8.08, 8.19], "O39": [9.53, 9.22, 1.45], "O40": [6.79, 6.54, 9.44], "O41": [3.18, 8.34, 5.77], "O42": [7.19, 1.91, 5.92], "O43": [7.02, 2.24, 8.62], "O44": [8.09, 4.61, 8.17], "O45": [1.83, 4.36, 2.76], "O46": [7.95, 9.43, 6.35], "O47": [5.34, 3.95, 9.29], "O48": [3.11, 2.7, 8.68], "O49": [8.62, 0.52, 7.54], "O50": [9.14, 12.41, 2.06], "O51": [3.34, 8.42, 10.37], "O52": [5.46, 3.86, 6.73], "O53": [7.6, 7.27, 0.99], "O54": [1.35, 13.51, 4.16], "O55": [4.26, 8.84, 8.1], "O56": [7.71, 1.47, 0.09], "O57": [8.6, 8.17, 4.15], "O58": [2.2, 3.26, 6.22], "O59": [4.01, -0.4, 2.04], "O60": [6.9, -1.09, 1.78], "O61": [2.76, 11.06, 7.49], "O62": [4.19, 2.66, 3.62], "O63": [8.66, 10.75, 9.94], "O64": [3.8, 6.16, 2.57], "O65": [6.35, 9.64, 9.93], "O66": [5.17, 6.74, 6.21], "O67": [7.3, 2.79, 3.3], "O68": [0.91, -0.24, 4.74], "O69": [3.38, 8.62, 3.16], "O70": [10.54, 3.9, 6.92], "O71": [5.75, 9.67, 5.21], "Zr72": [6.19, 6.28, 2.16], "Zr73": [4.95, 2.17, 7.93], "Zr74": [7.76, 9.18, 0.33], "Zr75": [7.16, 0.15, 9.12], "Zr76": [3.02, 6.83, 7.28], "Zr77": [8.75, 6.02, 10.06], "Zr78": [9.77, 7.43, 2.54], "Zr79": [0.27, 10.77, 0.55], "Zr80": [10.62, 0.96, 3.77], "Zr81": [2.57, 9.82, 9.11], "Zr82": [2.13, -1.22, 3.24], "Zr83": [5.73, 3.05, 4.8], "Zr84": [5.13, 9.99, 3.16], "Zr85": [10.4, 0.12, 8.64], "Zr86": [6.22, 5.5, 7.68], "Zr87": [3.86, 4.08, 2.33], "Zr88": [1.07, 3.33, 8.03], "Zr89": [9.64, 2.4, 0.26], "Zr90": [5.27, 7.92, 9.79], "Zr91": [7.38, -0.11, 5.74], "Zr92": [3.96, 6.89, 4.46], "Zr93": [7.01, 7.96, 5.35], "Zr94": [8.51, 2.8, 7.26], "Zr95": [2.76, 7.63, 1.37], "Zr96": [10.51, 8.19, 8.39], "Zr97": [3.4, 4.5, 9.7], "Zr98": [1.14, 4.1, 4.72], "Zr99": [0.68, 5.1, 1.08], "Zr100": [4.07, 1.07, 11.47], "Zr101": [4.12, 10.05, 6.43], "Zr102": [8.82, 4.11, 3.72], "Zr103": [6.63, 3.13, 10.69], "Zr104": [2.4, 1.22, 5.74], "Zr105": [7.3, 1.0, 2.21], "Zr106": [9.49, 5.68, 6.56], "Zr107": [9.9, 9.42, 5.4], "As108": [9.89, 2.33, 8.91]}}, "gap_in_hse06_ev": 5.28, "gap_in_r2scan_ev": 4.11, "levels": [{"charges": "+1/0", "above_valence_edge_in_hse06_ev": 3.4, "below_conduction_edge_in_hse06_ev": 1.88, "above_valence_edge_in_r2scan_ev": 2.6}, {"charges": "0/−1", "above_valence_edge_in_hse06_ev": 2.77, "below_conduction_edge_in_hse06_ev": 2.51, "above_valence_edge_in_r2scan_ev": 2.07}, {"charges": "+1/−1", "above_valence_edge_in_hse06_ev": 3.09, "below_conduction_edge_in_hse06_ev": 2.19, "above_valence_edge_in_r2scan_ev": 2.34}], "vertical_levels": [{"from_charge": "+1", "to_charge": "0", "above_valence_edge_in_hse06_ev": 4.94, "below_conduction_edge_in_hse06_ev": 0.34}, {"from_charge": "0", "to_charge": "+1", "above_valence_edge_in_hse06_ev": 1.61, "below_conduction_edge_in_hse06_ev": 3.67}, {"from_charge": "0", "to_charge": "−1", "above_valence_edge_in_hse06_ev": 3.82, "below_conduction_edge_in_hse06_ev": 1.46}, {"from_charge": "−1", "to_charge": "0", "above_valence_edge_in_hse06_ev": 1.85, "below_conduction_edge_in_hse06_ev": 3.43}], "u_by_charge_in_hse06_ev": {"0": -0.63}, "states_in_hse06": [{"charge": "+1", "unpaired_electrons": 0, "carriers": "on or beside the defect", "lowest_of_the_charges_tried_at_fermi_levels": "below 3.09 eV", "formation_energy_in_r2scan_ev": 5.48, "correction_included_in_hse06_ev": 0.28, "bonds_of_the_added_As": "O at 1.90, Zr at 2.69, Zr at 2.77, Zr at 2.87 Å", "new_bonds_between_anions": ["O44–As108 at 1.90 Å"], "other_minima": [{"uncorrected_energy_over_this_in_hse06_ev": 0.59, "unpaired_electrons": 0}], "unpaired_electrons_tried_in_either_method": [0, 2], "starts": {"HSE06": 2, "r²SCAN": 29}, "largest_force_ev_per_angstrom": 0.043, "relaxed_positions_of_atoms_that_moved_over_0.15_angstrom": {"O1": [10.96, 1.05, 10.3], "O2": [0.59, 1.52, 7.26], "O3": [9.87, 6.47, 8.48], "O4": [5.32, 4.22, 1.28], "O5": [1.29, 9.34, 1.33], "O6": [9.08, 8.55, 9.76], "O7": [5.99, 10.75, 7.12], "O8": [2.4, 5.84, 5.5], "O9": [9.98, 6.46, 0.87], "O10": [9.78, 3.79, 2.11], "O11": [0.54, 10.28, 9.39], "O12": [8.34, 4.17, 5.94], "O13": [11.38, 8.72, 3.98], "O14": [4.37, 4.19, 4.4], "O15": [10.19, 10.05, 7.33], "O16": [4.83, 7.07, 0.47], "O17": [-0.13, 7.94, 6.13], "O18": [5.4, 1.52, 0.44], "O19": [7.6, 5.17, 11.23], "O21": [2.18, 5.14, 8.43], "O23": [7.86, 6.61, 6.43], "O24": [0.8, 3.91, 10.45], "O25": [4.25, 1.49, 6.19], "O26": [2.37, 5.77, 0.33], "O27": [3.55, 10.65, 4.54], "O28": [9.35, -0.17, 4.58], "O29": [1.65, 0.46, 2.15], "O30": [2.68, 0.09, 10.54], "O31": [2.88, 2.94, 0.84], "O32": [5.94, 7.86, 3.1], "O33": [4.69, 0.36, 8.95], "O34": [-0.51, 5.58, 4.24], "O35": [1.18, 6.93, 2.2], "O36": [7.46, 5.73, 3.43], "O37": [4.54, 6.41, 8.12], "O38": [1.75, 8.18, 8.36], "O39": [9.55, 9.61, 1.36], "O40": [6.9, 6.8, 8.97], "O41": [3.43, 8.12, 5.85], "O42": [7.03, 1.67, 5.81], "O43": [6.66, 2.0, 8.84], "O44": [7.67, 4.3, 8.62], "O46": [8.11, 9.2, 5.92], "O47": [4.99, 3.88, 9.44], "O48": [2.81, 2.57, 8.85], "O49": [8.48, 0.62, 7.52], "O50": [9.83, 12.27, 1.97], "O51": [3.45, 8.71, 10.44], "O52": [5.8, 3.61, 6.84], "O53": [7.42, 7.61, 0.87], "O54": [1.58, 13.56, 4.25], "O55": [4.25, 9.04, 8.14], "O56": [7.74, 2.25, 0.89], "O57": [8.97, 8.12, 3.81], "O58": [2.22, 3.19, 6.37], "O59": [4.09, -0.65, 1.92], "O60": [6.85, -0.81, 1.75], "O61": [2.54, 10.84, 7.17], "O62": [4.58, 2.01, 2.9], "O63": [8.31, 11.23, 10.03], "O64": [4.04, 6.01, 2.55], "O66": [5.56, 6.46, 5.56], "O67": [7.08, 2.8, 3.5], "O68": [1.09, -0.2, 4.74], "O69": [3.42, 8.46, 3.07], "O70": [10.96, 4.35, 6.85], "O71": [5.87, 9.36, 5.05], "Zr72": [6.19, 6.16, 1.78], "Zr73": [4.65, 2.22, 8.12], "Zr74": [7.72, 9.55, 0.41], "Zr75": [6.75, -0.07, 8.9], "Zr76": [2.74, 6.8, 7.34], "Zr77": [8.69, 6.55, 10.18], "Zr78": [10.38, 7.97, 2.32], "Zr79": [0.28, 11.12, 0.52], "Zr80": [10.85, 1.0, 3.81], "Zr81": [2.71, 10.1, 9.11], "Zr82": [2.34, -1.22, 3.19], "Zr83": [5.42, 2.53, 4.82], "Zr84": [5.19, 9.8, 3.15], "Zr85": [10.16, 0.1, 8.65], "Zr86": [6.31, 5.62, 7.34], "Zr87": [3.71, 3.94, 2.5], "Zr89": [9.72, 2.37, 0.65], "Zr90": [5.27, 7.92, 9.53], "Zr91": [7.52, -0.35, 5.52], "Zr92": [3.91, 6.66, 4.46], "Zr93": [7.22, 7.66, 4.76], "Zr94": [7.88, 2.67, 7.22], "Zr95": [2.91, 7.58, 1.25], "Zr96": [10.59, 8.38, 8.4], "Zr97": [3.12, 4.24, 10.06], "Zr99": [0.55, 5.27, 1.26], "Zr100": [3.8, 1.05, 11.83], "Zr101": [4.23, 9.94, 6.33], "Zr102": [8.65, 4.14, 3.88], "Zr103": [6.73, 3.45, 10.56], "Zr104": [2.2, 1.13, 5.98], "Zr105": [6.49, 1.28, 2.17], "Zr106": [9.75, 5.88, 6.42], "Zr107": [10.05, 9.4, 5.34], "As108": [9.38, 3.89, 9.35]}}, {"charge": "0", "unpaired_electrons": 1, "carriers": "on or beside the defect", "formation_energy_in_r2scan_ev": 8.08, "bonds_of_the_added_As": "Zr at 2.57, Zr at 2.59, Zr at 2.64, Zr at 3.16 Å", "atoms_with_most_spin": [{"atom": "As108", "spin": 0.5}, {"atom": "O44", "spin": 0.17, "from_the_added_atom_angstrom": 2.4, "bonds": "Zr at 2.08, Zr at 2.22, Zr at 2.24, Zr at 2.82 Å"}], "unpaired_electrons_tried_in_either_method": [1], "starts": {"HSE06": 1, "r²SCAN": 30}, "largest_force_ev_per_angstrom": 0.034, "relaxed_positions_of_atoms_that_moved_over_0.15_angstrom": {"O1": [10.97, 1.04, 10.31], "O2": [0.66, 1.45, 7.22], "O3": [9.93, 6.36, 8.54], "O4": [5.35, 4.25, 1.23], "O5": [1.28, 9.34, 1.34], "O6": [9.06, 8.5, 9.74], "O7": [5.95, 10.7, 7.12], "O8": [2.4, 5.8, 5.54], "O9": [10.01, 6.47, 0.88], "O10": [9.77, 3.85, 2.15], "O11": [0.52, 10.28, 9.38], "O12": [8.31, 4.18, 5.93], "O13": [11.37, 8.69, 4.0], "O14": [4.35, 4.16, 4.39], "O15": [10.14, 10.03, 7.34], "O16": [4.85, 7.1, 0.49], "O17": [-0.2, 7.91, 6.16], "O18": [5.43, 1.48, 0.42], "O19": [7.72, 5.11, 11.24], "O21": [2.17, 5.12, 8.48], "O23": [7.84, 6.61, 6.43], "O24": [0.95, 3.92, 10.68], "O25": [4.26, 1.42, 6.19], "O27": [3.49, 10.71, 4.57], "O28": [9.32, -0.2, 4.58], "O29": [1.64, 0.44, 2.16], "O30": [2.67, 0.08, 10.56], "O31": [2.94, 2.91, 0.89], "O32": [6.04, 7.92, 3.01], "O33": [4.63, 0.34, 8.93], "O35": [1.22, 6.97, 2.25], "O36": [7.45, 5.74, 3.43], "O37": [4.52, 6.41, 8.13], "O38": [1.72, 8.16, 8.38], "O39": [9.53, 9.61, 1.34], "O40": [6.89, 6.89, 8.97], "O41": [3.37, 8.1, 5.87], "O42": [7.01, 1.64, 5.76], "O43": [6.55, 1.98, 8.8], "O44": [7.46, 4.44, 8.59], "O45": [1.78, 4.46, 2.88], "O46": [8.07, 9.18, 5.9], "O47": [4.94, 3.84, 9.47], "O48": [2.77, 2.54, 8.92], "O49": [8.39, 0.56, 7.48], "O50": [9.82, 12.3, 1.97], "O51": [3.42, 8.72, 10.45], "O52": [5.71, 3.6, 6.8], "O53": [7.44, 7.57, 0.82], "O54": [1.55, 13.53, 4.25], "O55": [4.2, 9.03, 8.14], "O56": [7.77, 2.3, 0.89], "O57": [8.97, 8.12, 3.8], "O58": [2.29, 3.14, 6.36], "O59": [4.07, -0.68, 1.92], "O60": [6.86, -0.8, 1.72], "O61": [2.49, 10.79, 7.16], "O62": [4.6, 2.0, 2.87], "O63": [8.3, 11.19, 10.0], "O64": [4.12, 6.03, 2.57], "O66": [5.54, 6.47, 5.51], "O67": [7.08, 2.81, 3.49], "O69": [3.44, 8.46, 3.12], "O70": [11.0, 4.33, 6.86], "O71": [5.82, 9.34, 5.03], "Zr72": [6.24, 6.16, 1.76], "Zr73": [4.58, 2.21, 8.11], "Zr74": [7.71, 9.53, 0.39], "Zr75": [6.72, -0.07, 8.88], "Zr76": [2.72, 6.78, 7.37], "Zr77": [8.63, 6.5, 10.11], "Zr78": [10.38, 7.98, 2.31], "Zr79": [0.26, 11.13, 0.52], "Zr80": [10.82, 0.98, 3.81], "Zr81": [2.68, 10.11, 9.11], "Zr82": [2.32, -1.23, 3.2], "Zr83": [5.4, 2.49, 4.81], "Zr84": [5.22, 9.81, 3.13], "Zr85": [10.11, 0.16, 8.61], "Zr86": [6.29, 5.63, 7.35], "Zr87": [3.76, 3.96, 2.48], "Zr89": [9.79, 2.44, 0.66], "Zr90": [5.23, 7.94, 9.54], "Zr91": [7.5, -0.36, 5.54], "Zr92": [3.87, 6.65, 4.47], "Zr93": [7.2, 7.66, 4.74], "Zr94": [7.74, 2.72, 7.22], "Zr95": [2.93, 7.6, 1.27], "Zr96": [10.57, 8.37, 8.42], "Zr97": [3.09, 4.24, 10.13], "Zr99": [0.57, 5.3, 1.34], "Zr100": [3.83, 1.03, 11.84], "Zr101": [4.2, 9.91, 6.32], "Zr102": [8.64, 4.14, 3.89], "Zr103": [6.75, 3.46, 10.48], "Zr104": [2.22, 1.06, 5.93], "Zr105": [6.54, 1.3, 2.14], "Zr106": [9.72, 5.82, 6.47], "As108": [9.41, 3.2, 9.12]}}, {"charge": "−1", "unpaired_electrons": 0, "lowest_of_the_charges_tried_at_fermi_levels": "above 3.09 eV", "formation_energy_in_r2scan_ev": 10.15, "correction_included_in_hse06_ev": -0.13, "bonds_of_the_added_As": "Zr at 2.53, Zr at 2.54, Zr at 2.58, Zr at 2.92, Zr at 3.03 Å", "unpaired_electrons_tried_in_either_method": [0], "starts": {"HSE06": 1, "r²SCAN": 15}, "largest_force_ev_per_angstrom": 0.046, "relaxed_positions_of_atoms_that_moved_over_0.15_angstrom": {"O1": [11.05, 0.95, 10.39], "O2": [0.72, 1.41, 7.21], "O3": [9.91, 6.37, 8.52], "O4": [5.37, 4.24, 1.23], "O5": [1.3, 9.29, 1.37], "O6": [9.06, 8.49, 9.74], "O7": [5.94, 10.72, 7.13], "O8": [2.4, 5.8, 5.5], "O9": [10.02, 6.46, 0.91], "O10": [9.76, 3.82, 2.13], "O11": [0.54, 10.24, 9.39], "O12": [8.3, 4.21, 5.92], "O13": [11.38, 8.68, 4.03], "O14": [4.36, 4.1, 4.37], "O15": [10.12, 10.06, 7.36], "O16": [4.83, 7.1, 0.48], "O17": [-0.21, 7.92, 6.16], "O18": [5.47, 1.42, 0.4], "O19": [7.73, 5.12, 11.22], "O21": [2.16, 5.11, 8.48], "O23": [7.82, 6.63, 6.41], "O24": [0.96, 3.9, 10.69], "O25": [4.28, 1.39, 6.18], "O27": [3.49, 10.71, 4.57], "O28": [9.32, -0.19, 4.6], "O29": [1.63, 0.41, 2.17], "O30": [2.69, 0.03, 10.59], "O31": [2.95, 2.88, 0.89], "O32": [6.05, 7.95, 2.99], "O33": [4.62, 0.36, 8.93], "O34": [-0.52, 5.58, 4.25], "O35": [1.23, 6.93, 2.28], "O36": [7.46, 5.75, 3.41], "O37": [4.49, 6.44, 8.12], "O38": [1.71, 8.15, 8.34], "O39": [9.53, 9.56, 1.36], "O40": [6.87, 6.98, 8.92], "O41": [3.37, 8.11, 5.89], "O42": [7.06, 1.69, 5.76], "O43": [6.53, 2.0, 8.79], "O44": [7.28, 4.52, 8.59], "O46": [8.07, 9.19, 5.9], "O47": [4.89, 3.8, 9.5], "O48": [2.74, 2.53, 8.91], "O49": [8.35, 0.54, 7.51], "O50": [9.79, 12.27, 1.98], "O51": [3.38, 8.69, 10.44], "O52": [5.68, 3.61, 6.77], "O53": [7.42, 7.56, 0.78], "O54": [1.55, 13.52, 4.22], "O55": [4.22, 9.08, 8.16], "O56": [7.78, 2.31, 0.86], "O57": [8.97, 8.12, 3.82], "O58": [2.3, 3.13, 6.33], "O59": [4.06, -0.72, 1.92], "O60": [6.88, -0.79, 1.74], "O61": [2.49, 10.78, 7.15], "O62": [4.63, 1.97, 2.83], "O63": [8.29, 11.18, 10.03], "O64": [4.13, 6.02, 2.57], "O66": [5.52, 6.48, 5.45], "O67": [7.09, 2.82, 3.47], "O69": [3.44, 8.45, 3.13], "O70": [11.03, 4.36, 6.83], "O71": [5.81, 9.34, 5.04], "Zr72": [6.24, 6.16, 1.75], "Zr73": [4.55, 2.22, 8.1], "Zr74": [7.72, 9.52, 0.39], "Zr75": [6.72, -0.05, 8.9], "Zr76": [2.67, 6.74, 7.35], "Zr77": [8.57, 6.5, 10.03], "Zr78": [10.39, 7.94, 2.34], "Zr79": [0.27, 11.08, 0.56], "Zr80": [10.81, 0.98, 3.8], "Zr81": [2.67, 10.12, 9.1], "Zr82": [2.31, -1.25, 3.21], "Zr83": [5.42, 2.45, 4.8], "Zr84": [5.22, 9.83, 3.13], "Zr85": [10.11, 0.24, 8.65], "Zr86": [6.24, 5.67, 7.32], "Zr87": [3.78, 3.94, 2.48], "Zr89": [9.82, 2.4, 0.6], "Zr90": [5.21, 7.97, 9.54], "Zr91": [7.5, -0.33, 5.57], "Zr92": [3.84, 6.69, 4.45], "Zr93": [7.2, 7.68, 4.73], "Zr94": [7.72, 2.79, 7.24], "Zr95": [2.92, 7.59, 1.27], "Zr96": [10.56, 8.39, 8.42], "Zr97": [3.05, 4.21, 10.14], "Zr99": [0.55, 5.28, 1.34], "Zr100": [3.87, 1.01, 11.83], "Zr101": [4.19, 9.92, 6.33], "Zr102": [8.65, 4.14, 3.86], "Zr103": [6.77, 3.48, 10.44], "Zr104": [2.24, 1.05, 5.9], "Zr105": [6.58, 1.31, 2.11], "Zr106": [9.71, 5.82, 6.45], "As108": [9.44, 3.05, 9.08]}}]}